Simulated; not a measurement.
{"formula": "CeRu4P12", "space_group": "Im-3", "property": "infrared spectrum", "method": {"name": "r²SCAN, from the harmonic vibrations at Γ and the Born charges, with those charges from Berry phases, and with the electronic permittivity in PBEsol+U (U = 4 eV on Ce)", "program": "dft", "known_error": "In our tests of r²SCAN on 200 measured infrared and Raman lines of 41 crystals, half of the frequencies were within 1.6% and nine in ten within 7%, soft ones worst, but no intensity was compared with a measurement; none of those tests was on a magnet."}, "notes": ["By symmetry, the optical modes are 2Ag + 2Eg + 4Tg, seen in Raman spectra alone; 8Tu, seen in infrared spectra alone; and 2Au + 2Eu, seen in neither.", "Only a few kinds of bond are examined in naming a mode's motion, so it may also stretch others.", "The lines are at their harmonic, transverse frequencies. Stability away from Γ wasn't calculated. Intensities are areas, averaged over directions and for a mole of the formula as it's written. A relative one has the largest as 100, and is null where symmetry forbids the line. Only the main shares of the kinetic energy are given.", "The remaining notes are on the crystal's structure and ground state.", "r²SCAN leaves the 4f electron of trivalent Ce at the Fermi level, which can make an insulator a metal. A partly filled 4f shell has several states in r²SCAN, and a calculation can end in one that is up to 0.1 eV per atom above the lowest.", "In our tests on intermetallic compounds and pnictides of trivalent Ce, HSE06 narrowed the gap in over a third, and widened it in most others. So the gap in r²SCAN can be too wide as well as too narrow.", "r²SCAN can choose the wrong magnetic order, or give one to a crystal that really has none."], "caution": "Some of these results are doubtful; see the notes after them.", "structure": {"cell": {"a": 8.065}, "sites": [["Ce", "2a", 0, 0, 0], ["Ru", "8c", 0.25, 0.25, 0.25], ["P", "24g", 0, 0.1436, 0.3567]], "relaxed_in": "r²SCAN", "starting_structure": "a calculated one from the Materials Project"}, "values": {"infrared_active_lines": 8, "strongest_line_cm-1": null}, "ground_state": {"method": "r²SCAN", "program": "dft", "energy_above_hull_meV_per_atom": 0, "magnetic_order": "antiferromagnetic", "kind_of_order_is_decided_in_this_method": false}, "notes_on_the_results": {"notes": ["HSE06 gave no electronic permittivity. The response to a field didn't converge with the k-points of our usual mesh, and no finer one was run. So PBEsol stood in for HSE06, with a U of 4 eV on Ce. In our tests PBEsol+U's value was 8 to 34% above HSE06's in seven magnets, and 81% in one with a narrow gap, so it doesn't compare well with another crystal's in HSE06. In PBEsol+U the gap is only 0.09 eV, under our limit of 0.1 eV, below which the response to a field may not be converged. The response to a field didn't converge with the k-points. The DFT code puts the error of ε∞ at 22. So the spectrum's numbers are only as calculated, and none but the number of lines counts as a value.", "The second strongest line, at 339 cm⁻¹, is 87% as strong as the strongest, so a small error could make them change places.", "The Born charges, as means over directions and each element's atoms, are 4.97 for Ce, −7.19 for Ru and 1.98 for P. A flat surface's strongest phonon polariton, at which the permittivity is −1, lies at 348 cm⁻¹, and most of its motion is that of lines of higher frequency than the one at 286 cm⁻¹.", "The remaining notes are on the crystal's structure and ground state.", "The magnetic order is undecided, since the states that were compared may fill their orbitals differently."]}, "run_times": {"this_property": ["r²SCAN finite-difference Γ-point phonons with their ground state (34 atoms, 5×5×5 k-mesh, spin-polarised): 24 min on 16 vCPUs (AMD EPYC).", "r²SCAN single point with Berry-phase polarisation, 6 runs (34 atoms, 5×5×5 k-mesh, spin-polarised): 2.5 to 20 min each on 16 vCPUs (AMD EPYC), summing to 76 min.", "r²SCAN single point with Berry-phase polarisation (34 atoms, 5×5×5 k-mesh, spin-polarised): 25 min on 32 vCPUs (AMD EPYC).", "HSE06 single point (34 atoms, 3×3×3 k-mesh, spin-polarised): 10 min on 16 vCPUs (AMD EPYC).", "HSE06 DFPT permittivity and Born charges with their ground state (34 atoms, 3×3×3 k-mesh, spin-polarised): 41 min on 32 vCPUs (AMD EPYC).", "PBEsol+U single point, 2 runs (34 atoms, 3×3×3 k-mesh, spin-polarised): 12 to 16 s each on 4 vCPUs (AMD EPYC).", "PBEsol+U single point (34 atoms, 5×5×5 k-mesh, spin-polarised): 16 s on 16 vCPUs (AMD EPYC).", "PBEsol+U search for the lowest filling of the orbitals (34 atoms, 2×2×2 k-mesh, spin-polarised, light settings): 32 s on 4 vCPUs (AMD EPYC).", "PBEsol+U single point with band energies, 3 runs (34 atoms, 5×5×5 k-mesh, spin-polarised): from 26 s (bands at 33 k-points) to 31 s (bands at 27 k-points) on 16 vCPUs (AMD EPYC), summing to 88 s.", "PBEsol+U DFPT permittivity and Born charges with their ground state, 2 runs (34 atoms, spin-polarised): 6.2 min (5×5×5 k-mesh, 10×10×10 k-mesh for the field's response in a reduced basis) and 21 min (432 k-points, 432-point k-mesh for the field's response in a reduced basis) on 32 vCPUs.", "Together these used 79 vCPU-hours."]}}